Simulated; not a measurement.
{"formula": "Cs3LiF4", "space_group": "C2/m", "property": "refractive index and optical absorption", "method": {"name": "r²SCAN by independent particles, moved to HSE06's gap, without excitons, local fields, phonons or spin–orbit coupling", "program": "dft", "known_error": "In our tests on 54 crystals with direct gaps over 1.2 eV, it missed the refractive index measured below the gap by 3% on average, while Abbe numbers were about a quarter too high, and absorption near the edge was often only half the measured."}, "notes": ["The onsets rest on HSE06's gap, which is too narrow in such halides, and leave out excitons, which lower a real edge and so take back part of that error. In our tests on five, that gap lay from 1.5 eV under the measured edge of absorption to 0.3 above it.", "The remaining notes are on the crystal's structure and ground state.", "The gap of a halide in r²SCAN is typically 25 to 35% too narrow, by our tests."], "values": {"refractive_index_at_long_wavelengths": 1.51, "electronic_permittivity": 2.29, "refractive_index_at_589_nm": 1.52, "birefringence_at_long_wavelengths": 0.005, "birefringence_at_589_nm": 0.005, "abbe_number": 78, "onset_of_direct_absorption_at_1_per_μm_eV": 8.01, "onset_above_band_gap_eV": 0.23, "onset_of_direct_absorption_at_10_per_μm_eV": 8.65, "direct_absorption_at_589_nm_per_μm": 0, "efficiency_of_an_ideal_solar_cell_0.5_μm_thick_by_direct_absorption_percent": 0.0}, "structure": {"cell": {"a": 13.677, "b": 6.038, "c": 8.869, "beta": 104.09}, "sites": [["Cs", "4i", 0.0721, 0, 0.7335], ["Cs", "4i", 0.1906, 0, 0.1485], ["Cs", "4i", 0.3672, 0, 0.5979], ["Li", "4i", 0.4198, 0, 0.0415], ["F", "4g", 0, 0.2681, 0], ["F", "4i", 0.1442, 0, 0.4526], ["F", "4i", 0.2956, 0, 0.8946], ["F", "4i", 0.4122, 0, 0.2528]], "relaxed_in": "r²SCAN", "starting_structure": "a calculated one from the Materials Project"}, "ground_state": {"method": "r²SCAN", "program": "dft", "energy_above_hull_meV_per_atom": 12, "magnetic_order": "none"}, "notes_on_the_results": {"notes": ["Every transition is moved up by 1.14 eV, which makes the least direct gap 7.82 eV, as in HSE06. The band gap in HSE06 is 7.78 eV, and without phonons nothing is absorbed between the two.", "The transition across r²SCAN's least direct gap, at Γ, is weak: its Kane energy 2|p|²/m is 0.26 eV, as a mean over polarisations. That is summed over the 3 transitions within about 0.03 eV of the lowest. The first transition at that point whose mean Kane energy is 1 eV or more lies 0.11 eV higher.", "Some polarisation reaches 1 per μm at 7.95 eV, and at 8.08 eV all of them do, a spread of 0.13 eV. The first polarisation lies at 18° from a and the last at 34° from c, 89° apart.", "Up to 15 eV, the mean ε₂, smoothed by 0.1 eV, has peaks of 1.9 at 10.9 eV and 4.0 at 14.0 eV."]}, "run_times": {"this_property": ["HSE06 single point with band energies (16 atoms, 15 k-points, bands at 5 k-points): 25 s on 16 vCPUs (Intel Xeon).", "r²SCAN single point with independent-particle optics (16 atoms, 50 k-points, 136 bands, k·p interpolation between the k-points): 99 s on 4 vCPUs (Intel Xeon).", "r²SCAN single point with independent-particle optics (16 atoms, 50 k-points, 1 k-point for the optics, 48 empty bands): 30 s on 4 vCPUs (Intel Xeon).", "Together these used 15 vCPU-minutes."]}}